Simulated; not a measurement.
{"formula": "TaNb2W5", "space_group": "I4/mmm", "property": "relaxed structure and formation energy", "method": {"name": "r²SCAN", "program": "dft", "known_error": "On alloys and other crystals with few anions or none in our tests, it missed measured formation enthalpies by 0.05 eV per atom and volumes by 1.5% on average. Its competing phases and elements may have used any of our builds. Put on one zero, their energies agreed within 0.13 meV per atom in nine of ten, but about one magnetic run in fifty ended in another state."}, "notes": ["A learned potential took the relaxation's first steps, and DFT finished it. No distortion of lower symmetry was looked for, except any that an order of spins or orbitals brings, so the crystal may be unstable against one.", "The values with spin–orbit coupling rest on a further run, with no atom moved. All the others leave it out.", "The hull is built from a list of measured and predicted phases of these elements, in the same method. Most of those were relaxed by a learned potential and then loosely by DFT, which in a few left the potential's cell as it was.", "In our tests the cohesive energies of 22 transition metals missed by 0.4 eV per atom on average, and a compound carries its elements' errors in proportion.", "The states at the Fermi level are averaged over about 0.1 eV.", "A label such as W1 counts that element's sites, in the structure's order.", "The formation energy is relative to bcc Ta, bcc Nb and bcc W.", "Our list of phases has no other structure of this formula, so none was compared."], "structure": {"cell": {"a": 4.541, "c": 12.842}, "sites": [["Ta", "2a", 0, 0, 0], ["Nb", "4e", 0, 0, 0.2493], ["W", "2b", 0, 0, 0.5], ["W", "8g", 0, 0.5, 0.1237]], "relaxed_in": "r²SCAN", "before_relaxation": {"source": "a calculated one from the Alexandria database", "space_group": "I4/mmm", "cell": {"a": 4.569, "c": 12.877}, "sites": [["Ta", "2a", 0, 0, 0], ["Nb", "4e", 0, 0, 0.2495], ["W", "2b", 0, 0, 0.5], ["W", "8g", 0, 0.5, 0.1237]]}}, "values": {"formation_energy_eV_per_atom": -0.064, "energy_above_hull_meV_per_atom": 18, "cohesive_energy_eV_per_atom": 7.65, "band_gap_eV": 0.0, "states_at_fermi_level_per_eV_per_atom": 0.42, "unenhanced_sommerfeld_coefficient_mJ_per_K2_per_mol_of_atoms": 0.98, "density_g_per_cm3": 16.13, "volume_Å3_per_atom": 16.55, "magnetic_order": "none", "formation_energy_with_spin_orbit_eV_per_atom": -0.058, "band_gap_with_spin_orbit_eV": 0.0, "states_at_fermi_level_with_spin_orbit_per_eV_per_atom": 0.4, "dimensions_of_bonding": 3, "is_polar": false, "nearest_neighbours_Å": {"Ta–W": 2.77, "W–W": 2.77, "Nb–W": 2.79}, "neighbours": {"Ta": "12 W (8 at 2.77 and 4 at 3.21 Å) and 2 Nb at 3.20 Å", "Nb": "9 W (4 at 2.79, 4 at 2.80 and 1 at 3.22 Å), 1 Ta at 3.20 Å and 4 Nb at 3.21 Å", "W1": "8 W at 2.77 Å, 4 Ta at 3.21 Å and 2 Nb at 3.22 Å", "W2": "2 Ta at 2.77 Å, 8 W (2 at 2.77 and 6 at 3.18 to 3.24 Å) and 4 Nb (2 at 2.79 and 2 at 2.80 Å)"}, "lowest_mixture_of_other_formulas": [{"formula": "TaNbW4", "space_group": "C2/m", "share_of_atoms": 0.75, "formation_energy_eV_per_atom": -0.09, "structure_is_from": "Alexandria"}, {"formula": "NbW", "space_group": "Fd-3m", "share_of_atoms": 0.25, "formation_energy_eV_per_atom": -0.058, "structure_is_from": "OQMD"}], "energy_above_that_mixture_meV_per_atom": 18}, "notes_on_the_results": {"notes": ["The relaxed crystal is itself among the listed phases, one from Alexandria.", "No lower state came from starting with parallel spins."]}, "run_times": {"relaxation_and_ground_state": ["The learned potential PET-MAD, first guess at the structure, which DFT may not use (8 atoms): 15 s on 4 vCPUs (AMD EPYC).", "r²SCAN single point, 5 runs (8 atoms): from 7 s (243 k-points, light settings) to 14 s (800 k-points) on 4 vCPUs (AMD EPYC), summing to 56 s.", "r²SCAN relaxation (8 atoms, 256 k-points, 6 steps): 12 s on 4 vCPUs (AMD EPYC).", "r²SCAN relaxation (8 atoms, 800 k-points, 4 steps): 11 s on 16 vCPUs (AMD EPYC).", "r²SCAN single point with band energies (8 atoms, 400 k-points, bands at 153 k-points): 19 s on 4 vCPUs (AMD EPYC).", "r²SCAN single point with density of states (8 atoms, 147 k-points, 1,176-point k-mesh for the density of states): 17 s on 4 vCPUs (AMD EPYC).", "r²SCAN+SOC single point with density of states (8 atoms, 147 k-points, 1,176-point k-mesh for the density of states): 17 s on 16 vCPUs (AMD EPYC).", "Together these used 15 vCPU-minutes."]}}